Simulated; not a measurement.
{"formula": "SrAuSi3", "space_group": "I4mm", "property": "a calculation that gave no result", "of": "relaxed structure and ground state", "method": {"name": "OFR2", "program": "VASP 6.6.1", "in_general": "The crystal is relaxed with density functional theory in VASP, a plane-wave PAW code, using OFR2, a meta-GGA functional that takes the density's Laplacian in place of the orbitals' kinetic energy, with spin. DFT starts from a learned potential's guess (PET-MAD or PET-OMat) where that lies near the starting structure, and from the starting structure too where the guess goes far. A few collinear magnetic orders are tried wherever a moment survives, and the relaxation keeps the starting symmetry unless such an order lowers it. All this is at 0 K, for perfectly ordered crystals, without zero-point energy, spin–orbit coupling, a Hubbard U or long-range dispersion forces. VASP gives the energies, forces and stresses, and our own optimiser moves the atoms and the cell, with the stress corrected for the finite cutoff. In our tests 14 of 17 magnets with up to four atoms gave a result, for 4 to 38 core-hours each, and most larger ones hadn't after three hours on 16 CPUs. Its stress missed its energy's slope by enough to move the volumes of elemental H, Mn and Fe by 4 to 5%, and its forces on Zr were noisy by up to 0.08 eV/Å. Two elements that it doesn't take here converged in it to energies that seem too low by over 0.1 eV per atom, and a compound could do the same."}, "notes": ["Its times may leave out other runs that it had begun."], "structure": {"relaxed_in": null, "starting_structure": "a calculated one from the Materials Project", "before_relaxation": {"space_group": "I4mm", "cell": {"a": 4.428, "c": 9.91}, "sites": [["Sr", "2a", 0, 0, 0], ["Au", "2a", 0, 0, 0.3658], ["Si", "2a", 0, 0, 0.6205], ["Si", "4b", 0, 0.5, 0.2432]]}}, "notes_on_the_results": {"notes": ["The electrons did not reach self-consistency."]}, "run_times": {"this_calculation": ["VASP, OFR2 single point, with its SCF unconverged, 2 runs (5 atoms, 75 k-points, spin-polarised, light settings): 6.0 to 7.1 min each on 4 vCPUs (AMD EPYC).", "VASP, check of an input that wasn't run, unfinished: 2 s on 4 vCPUs (AMD EPYC).", "Together these used 53 vCPU-minutes."]}}